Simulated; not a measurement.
{"formula": "Fe3Zn", "space_group": "Pm-3m", "property": "magnetocrystalline anisotropy and orbital moments", "method": {"name": "r²SCAN with spin–orbit coupling, by second variation with a local stand-in for r²SCAN's exchange–correlation kernel in the spins' response", "program": "dft", "known_error": "We haven't tested its orbital moments against measurements."}, "notes": ["Orbital moments are means over a site's atoms, within atomic spheres, in second variation, and positive where parallel to the atom's spin.", "The finest k-mesh has 686 points, with 40 empty bands and a smearing of 0.1 eV.", "The remaining notes are on the crystal's structure and ground state.", "r²SCAN puts the magnetic metals Cr, Fe and Co too low in energy beside many of their compounds, so one that has been made can seem unstable, most of all where that element is among its competing phases.", "r²SCAN can give a metal moments that are too large, or that the real one lacks, and can choose the wrong order."], "structure": {"cell": {"a": 3.643}, "sites": [["Fe", "3c", 0, 0.5, 0.5], ["Zn", "1a", 0, 0, 0]], "relaxed_in": "r²SCAN", "starting_structure": "a calculated one from the Alexandria database"}, "values": {"anisotropy_constant_MJ_per_m3": null, "spin_magnetisation_T": 1.88, "orbital_moments_μB": {"spins along a": {"Fe": 0.045}}}, "ground_state": {"method": "r²SCAN", "program": "dft", "energy_above_hull_meV_per_atom": 25, "magnetic_order": "ferromagnetic"}, "notes_on_the_results": {"notes": ["Spin–orbit coupling is added to the collinear state by second variation. In r²SCAN the spin moments within atomic spheres are Fe 2.74, Zn −0.10 μB.", "The crystal and its order are cubic, so to second order in the coupling no direction is favoured. The fourth-order constant that is left isn't calculated. In a metal it is usually some hundredths of a MJ/m³, but can be much more where an atom has a large orbital moment.", "The remaining notes are on the crystal's structure and ground state.", "Another structure of this formula, one from the Materials Project in space group Cmmm, lies 15 meV per atom below the crystal."]}, "run_times": {"this_property": ["r²SCAN single point with force-theorem magnetic anisotropy (4 atoms, 686 k-points, spin-polarised): 15 s on 4 vCPUs (AMD EPYC)."]}}